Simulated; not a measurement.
{"formula": "CeNiSnH", "space_group": "Pnma", "property": "a calculation that gave no result", "of": {"calculation": "a search for hops corrected by DFT", "settings": {"ion": "H", "by": "interstitial", "directions": 3}}, "method": {"name": "a search for hops corrected by DFT, for the crystal as relaxed in r²SCAN", "program": "UPET 0.3.1, and the DFT code"}, "notes": ["The remaining notes are on the crystal's structure and ground state.", "A measured crystal that otherwise matches it is reported with a distortion to a lower symmetry, which the calculated one lacks.", "r²SCAN leaves the 4f electron of trivalent Ce at the Fermi level, which can make an insulator a metal. A partly filled 4f shell has several states in r²SCAN, and a calculation can end in one that is up to 0.1 eV per atom above the lowest.", "r²SCAN can give a metal moments that are too large, or that the real one lacks, and can choose the wrong order."], "structure": {"cell": {"a": 7.226, "b": 4.414, "c": 8.444}, "sites": [["Ce", "4c", 0.0111, 0.25, 0.192], ["Ni", "4c", 0.281, 0.25, 0.9013], ["Sn", "4c", 0.16, 0.25, 0.5687], ["H", "4c", 0.0639, 0.25, 0.9207]], "relaxed_in": "r²SCAN", "starting_structure": "a measured one, of the deuterated compound, from the Crystallography Open Database"}, "ground_state": {"method": "r²SCAN", "program": "dft", "energy_above_hull_meV_per_atom": 2, "magnetic_order": "antiferromagnetic"}, "notes_on_the_results": {"notes": ["No barrier is given for interstitial H in all three directions, since a calculation of the supercell couldn't be completed. The search ran in the learned potential PET-OMat, in a supercell of 64 atoms that repeats every 11.1 Å, with the crystal's lattice held. The interstitial is neutral, since the crystal is a metal. As the potential relaxes it, without DFT, the interstitial can rest in several forms. Form A is at (0.06, 0.75, 0.30), with 1 Ni at 1.56 Å, 1 Sn at 2.16 Å and 1 H at 2.03 Å. Form B, which is 0.03 eV higher, is at (0.24, 0.00, 0.29), with 1 Ni at 1.58 Å, 2 Ce at 2.19 to 2.24 Å and 1 H at 2.14 Å. Form C, which is 0.19 eV higher, is at (0.30, 0.25, 0.10), with 1 Ni at 1.63 Å, 2 Ce at 2.21 to 2.32 Å, 2 Sn at 2.33 Å and 1 H at 2.27 Å. Form D, which is 0.55 eV higher, is at (0.07, 0.75, 0.08), with 1 Sn at 2.05 Å and 1 H at 1.23 Å. Form E, which is 0.56 eV higher, is at (0.33, 0.00, 0.49), with 1 Ni at 1.59 Å, 1 Sn at 1.98 Å and 1 H at 1.68 Å. In r²SCAN, with the potential's correction for the cell's size, form B is the lowest, and form A is 0.06 eV higher and form E is 0.64 eV higher. Energies are counted from the interstitial's lowest form, and the potential's values, with the same correction for the cell's size, are in brackets. Those values, all of the potential's other figures below and the lengths of the hops come from structures that the potential relaxed and DFT didn't. The potential's figures are counted from its own lowest form, which it puts 0.03 eV below the one that is lowest in r²SCAN. The interstitial's hop calculated in r²SCAN is one from form B to form E, of 1.81 Å along ⟨102⟩, with its saddle at 0.63 eV (0.60). The potential's own energies, on structures that it relaxed and DFT didn't, give 0.64 eV. DFT has no energy for the saddle that limits the path, so none of its figures counts as a value. In the supercell the potential has 0.37 eV for the saddle that limits its own easiest path, and on the same structures, with no atom moved, a second potential, MACE-MPA-0, has 0.36 eV.", "The remaining notes are on the crystal's structure and ground state.", "The crystal's relaxation began in space group Pna2_1 with 16 atoms in the primitive cell, and ended within 0.03 Å of the higher symmetry of space group Pnma."]}, "run_times": {"this_calculation": ["The learned potential PET-OMat, relaxations and nudged elastic bands for an interstitial's hops, then single points of the smaller cell in MACE-MPA-0 (65 atoms, at least 22 paths, minima and saddles relaxed again with 321 atoms): 48 min on 16 vCPUs (Intel Xeon).", "The learned potential PET-OMat, finite-difference Hessian to precondition DFT's steps, 6 runs (65 atoms): 30 to 36 s each on 4 vCPUs (Intel Xeon), summing to 3.3 min.", "r²SCAN single point, 8 runs (65 atoms, 4×4×4 k-mesh, spin-polarised): 4.5 to 12 min each on 16 vCPUs, summing to 65 min.", "r²SCAN single point, with its SCF unconverged, 4 runs (65 atoms, 4×4×4 k-mesh, spin-polarised): 57 min to 2.4 h each on 16 vCPUs, summing to 6.1 h.", "r²SCAN single point, out of memory, 2 runs (65 atoms, 4×4×4 k-mesh, spin-polarised): 2 to 3 s each on 32 vCPUs.", "Together these used 129 vCPU-hours."]}}